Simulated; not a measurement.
{"formula": "SrCa5Te6", "space_group": "C2/m", "property": "relaxed structure and formation energy", "method": {"name": "r²SCAN+rVV10", "program": "dft", "known_error": "On compounds with a large volume per atom in our tests, it missed measured formation enthalpies by 0.06 eV per atom and volumes by 1.7% on average. Its competing phases and elements may have used any of our builds. Put on one zero, their energies agreed within 0.13 meV per atom in nine of ten, but about one magnetic run in fifty ended in another state."}, "notes": ["A learned potential took the relaxation's first steps, and DFT finished it. No distortion of lower symmetry was looked for, except any that an order of spins or orbitals brings, so the crystal may be unstable against one.", "The values with spin–orbit coupling rest on a further run, with no atom moved. All the others leave it out.", "The hull is built from a list of measured and predicted phases of these elements, in the same method. Most of those were relaxed by a learned potential and then loosely by DFT, which in a few left the potential's cell as it was.", "A label such as Ca1 counts that element's sites, in the structure's order.", "The formation energy is relative to fcc Sr (ferromagnetic in r²SCAN+rVV10, unlike the real metal; the moments lower that metal by about 8 meV per Sr atom), fcc Ca and trigonal Te.", "Our list of phases has no other structure of this formula, so none was compared.", "The gap in r²SCAN+rVV10 is typically 20 to 30% too narrow, by our tests.", "With spin–orbit coupling a gap in r²SCAN+rVV10 is usually too narrow, so it needn't be nearer the real one than the gap without."], "values": {"formation_energy_eV_per_atom": -1.94, "energy_above_hull_meV_per_atom": 6, "cohesive_energy_eV_per_atom": 4.28, "band_gap_eV": 1.91, "gap_is_direct": false, "least_direct_gap_eV": 2.62, "density_g_per_cm3": 4.45, "volume_Å3_per_atom": 32.79, "magnetic_order": "none", "formation_energy_with_spin_orbit_eV_per_atom": -1.931, "band_gap_with_spin_orbit_eV": 1.64, "least_direct_gap_with_spin_orbit_eV": 2.41, "dimensions_of_bonding": 3, "is_polar": false, "nearest_neighbours_Å": {"Ca–Te": 3.14, "Sr–Te": 3.26}, "neighbours": {"Sr": "6 Te (2 at 3.26 and 4 at 3.27 Å) [SrTe₆ octahedron]", "Ca1": "6 Te (2 at 3.14 and 4 at 3.21 Å) [CaTe₆ octahedron]", "Ca2": "6 Te (2 at 3.19 and 4 at 3.20 Å) [CaTe₆ octahedron]", "Ca3": "6 Te (2 at 3.15, 2 at 3.19 and 2 at 3.21 Å) [CaTe₆ octahedron]", "Te1": "5 Ca (1 at 3.14, 2 at 3.19 and 2 at 3.20 Å) and 1 Sr at 3.26 Å", "Te2": "5 Ca at 3.15 to 3.21 Å and 1 Sr at 3.27 Å"}, "lowest_mixture_of_other_formulas": [{"formula": "CaTe", "space_group": "Fm-3m", "share_of_atoms": 0.833, "formation_energy_eV_per_atom": -1.927, "structure_is_from": "the Materials Project"}, {"formula": "SrTe", "space_group": "Fm-3m", "share_of_atoms": 0.167, "formation_energy_eV_per_atom": -2.04, "structure_is_from": "the Materials Project"}], "energy_above_that_mixture_meV_per_atom": 6}, "structure": {"cell": {"a": 7.842, "b": 13.582, "c": 7.838, "beta": 109.48}, "sites": [["Sr", "2a", 0, 0, 0], ["Ca", "2d", 0, 0.5, 0.5], ["Ca", "4g", 0, 0.3328, 0], ["Ca", "4h", 0, 0.165, 0.5], ["Te", "4i", 0.2559, 0, 0.746], ["Te", "8j", 0.2447, 0.3297, 0.7456]], "relaxed_in": "r²SCAN+rVV10", "before_relaxation": {"source": "a calculated one from the Alexandria database", "space_group": "C2/m", "cell": {"a": 7.902, "b": 13.69, "c": 7.903, "beta": 109.48}, "sites": [["Sr", "2a", 0, 0, 0], ["Ca", "2d", 0, 0.5, 0.5], ["Ca", "4g", 0, 0.3326, 0], ["Ca", "4h", 0, 0.1649, 0.5], ["Te", "4i", 0.2563, 0, 0.7461], ["Te", "8j", 0.2447, 0.3296, 0.7456]]}}, "notes_on_the_results": {"notes": ["Through its 6 Te, Sr shares edges with 12 Ca, and corners with 6 Ca. Through their 6 Te, Ca1 and Ca3 each share edges with 2 Sr and 10 Ca, and corners with 2 Sr and 4 Ca (Ca–Te–Ca 177 to 178°). Through its 6 Te, Ca2 shares edges with 3 Sr and 9 Ca, and corners with 6 Ca (Ca–Te–Ca 177 to 178°).", "The relaxed crystal is itself among the listed phases, one from Alexandria.", "No moments survive from a start with parallel spins.", "The band gap is indirect, from Γ to the zone-boundary point k = (0, 1, 0). The least direct gap lies at a point near k = (0, 0.82, 0). Here k is in the reciprocal axes of the conventional cell."]}, "run_times": {"relaxation_and_ground_state": ["The learned potential PET-MAD, first guess at the structure, which DFT may not use (12 atoms): 12 s on 4 vCPUs (AMD EPYC).", "r²SCAN+rVV10 single point, 2 runs (12 atoms, 3×3×3 k-mesh): 13 s and 20 s (spin-polarised) on 4 vCPUs (AMD EPYC).", "r²SCAN+rVV10 single point (12 atoms, 5×5×5 k-mesh): 12 s on 16 vCPUs (AMD EPYC).", "r²SCAN+rVV10 relaxation (12 atoms, 3×3×3 k-mesh, 4 steps): 9 s on 16 vCPUs (AMD EPYC).", "r²SCAN+rVV10 single point with band energies, 3 runs (12 atoms, 3×3×3 k-mesh): from 10 s (bands at 46 k-points) to 13 s (bands at 52 k-points) on 16 vCPUs (AMD EPYC), summing to 36 s.", "r²SCAN+rVV10+SOC single point with band energies, 2 runs (12 atoms, 3×3×3 k-mesh): 17 s (bands at 12 k-points) and 17 s (with a search for the band edges over many further k-points) on 16 vCPUs (AMD EPYC).", "Together these used 27 vCPU-minutes."]}}